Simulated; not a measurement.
{"formula": "MgZn3Se4", "space_group": "P-43m", "property": "barrier to an ion's migration", "of": {"ion": "Mg", "charge": 2, "mechanism": "interstitial", "path": "the easiest"}, "method": {"name": "HSE06 in a supercell, on paths from nudged elastic bands in the learned potential PET-MAD", "program": "The DFT code, with UPET 0.3.1 and ASE 3.30 for the paths", "known_error": "In our tests on 21 barriers of charged defects in insulators, nearly all of them vacancies, HSE06 missed the measured one by 0.16 eV on average and was too low in 17, where r²SCAN missed by 0.13 eV."}, "notes": ["The barrier is the least energy, above the lowest form of one isolated interstitial, at which the hops that were found join into an endless path. The energy to make the interstitial, its binding to other defects, and zero-point motion are left out.", "The supercell has 64 atoms and repeats every 11.5 Å, with the crystal's lattice held. The interstitial is made by adding Mg²⁺, against a uniform background charge, so no polaron goes with it. The lattice is r²SCAN's, and HSE06's own could give another barrier. The potential has no notion of charge, so its own energies may be those of another charge.", "The potential's own values, the hops' lengths, the neighbours at the saddle and the size corrections come from structures that the learned potential PET-MAD relaxed and DFT didn't. The potential was trained on r²SCAN, and has no notion of charge.", "Each energy has its own size correction, for the strain between the defect and its periodic copies, which the potential finds in a cell of 256 atoms.", "HSE06 samples the supercell's whole zone with one special k-point.", "Fixed settings of the search for hops, unless a run says otherwise: BFGS relaxes the defect's forms to 0.015 eV/Å or for 150 steps, whichever comes first. A band starts with 5 to 9 images between its ends, and has springs of 1 eV/Å² and the improved tangent. FIRE moves it to 0.3 eV/Å or for 25 steps, and then, with its top image climbing and looser limits for the others, to 0.04 eV/Å or for 80 steps. A band that passes a resting place is split there. A top image that hasn't settled is then moved on its own, by BFGS. A hop is given up if its ends relax to other places, if over 0.12 eV/Å is left on its top image, or if an atom jumps over 2.2 Å between images. In a larger cell BFGS relaxes each form and saddle to 0.01 eV/Å or for 110 steps, with a saddle kept from moving along its band. Any band still running 120 minutes into the search is stopped, and so is any relaxation at 180 minutes.", "Fixed settings of DFT's correction of a hop: it takes up to 10 quasi-Newton steps, which start from the potential's force constants and move no atom over 0.2 Å. They end once the next is predicted to change the energy by under 0.02 eV, or 0.06 after the last that is allowed, and that change is added. A saddle whose first forces reach 0.15 eV/Å (rms) is also tested by a step off it, if any step is left. HSE06 takes its own such steps after the semilocal functional's, from that one's geometry and force constants wherever it has settled the cell.", "The remaining notes are on the crystal's structure and ground state.", "The gap in r²SCAN is typically 20 to 30% too narrow, by our tests."], "caution": "Some of these results are doubtful; see the notes after them.", "structure": {"cell": {"a": 5.738}, "sites": [["Mg", "1a", 0, 0, 0], ["Zn", "3c", 0, 0.5, 0.5], ["Se", "4e", 0.2562, 0.2562, 0.2562]], "relaxed_in": "r²SCAN", "starting_structure": "an ordered model of a disordered alloy, made by putting other elements into a structure from the Materials Project or the Crystallography Open Database and relaxing it with the learned potential PET-OMat"}, "values": {"barrier_eV": 0.81, "path_crosses_the_crystal": "in all three directions", "hops_calculated_in_DFT": [{"between": "form C and form D", "length_Å": 1.86, "saddle_above_the_lowest_form_eV": 0.65}, {"between": "form A and form C", "length_Å": 2.41, "direction": "along ⟨111⟩", "saddle_above_the_lowest_form_eV": 0.81}, {"between": "form B and form C", "length_Å": 2.51, "direction": "along ⟨111⟩", "saddle_above_the_lowest_form_eV": 0.95}], "energy_above_the_lowest_form_eV": {"form A": 0.0, "form B": 0.16, "form D": 0.64}, "neighbours_of_the_moving_ion": {"at_the_limiting_saddle": "3 Se at 2.43 Å and 3 Zn at 2.73 Å", "nearest_other_atom_there": "Se at 3.58 Å", "nearest_Se_there_had_they_not_moved": "2.33 Å"}, "size_correction_in_the_barrier_eV": -0.04, "by_the_learned_potential_alone": {"barrier_eV": 0.84, "energies_along_the_limiting_hop_without_size_correction_eV": [0.0, 0.15, 0.61, 0.88, 0.78, 0.53, 0.37], "limiting_hop_bows_by_Å": 0.0}}, "ground_state": {"method": "r²SCAN", "program": "dft", "energy_above_hull_meV_per_atom": 14, "magnetic_order": "none"}, "notes_on_the_results": {"notes": ["As the potential relaxes it, without DFT, the interstitial can rest in several forms. Form A is at (0.50, 0.50, 0.50), with 4 Se at 2.47 Å and 6 Zn at 3.06 Å. Form B, which is 0.10 eV higher, is at (0.00, 0.00, 0.50), with 4 Se at 2.51 Å and 4 Zn at 3.01 Å. Form C, which is 0.35 eV higher, is at (0.26, 0.26, 0.74), with 3 Zn at 2.73 Å and 6 Se at 2.75 to 2.84 Å. Form D, which is 0.72 eV higher, is a pair of Mg atoms 3.21 Å apart, in place of one on a site of Mg.", "For the lowest interstitial, the limiting saddle, the other forms and 1 of the other saddles, DFT's energy is that of a structure which the potential relaxed and DFT didn't, since DFT's forces on it were already small.", "For comparison, r²SCAN by the DFT code puts the limiting saddle 0.80 eV above the same form of the interstitial, with the same correction for the cell's size, where HSE06 has 0.81. The semilocal functional's forces were already small for the interstitial and the saddle, which it left as the potential had relaxed them.", "On the interstitial and the saddle as the potential had relaxed them, HSE06 found forces of 0.04 and 0.05 eV/Å (rms), so small that the gain from relaxing was only estimated.", "In the supercell the potential has 0.88 eV for the saddle that limits its own easiest path, and on the same structures, with no atom moved, a second potential, PET-OMat, has 0.73 eV.", "The search follows a limited number of forms and hops, and can miss a lower path. Of 6 candidate hops, 5 were followed to a saddle, and 1 of those proved to be several hops in a row."]}, "run_times": {"this_property": ["HSE06 single point, 8 runs: from 10 s (8 atoms, 32 k-points) to 95 s (65 atoms, 1 k-point, charged cell) on 16 vCPUs (AMD EPYC), summing to 9.6 min.", "r²SCAN single point, 7 runs: from 4 s (8 atoms, 32 k-points) to 41 s (65 atoms, 1 k-point, charged cell) on 4 vCPUs (AMD EPYC), summing to 3.9 min.", "The learned potential PET-MAD, relaxations and nudged elastic bands for an interstitial's hops (65 atoms, at least 5 paths, minima and saddles relaxed again with 257 atoms): 3.8 min on 16 vCPUs (Intel Xeon).", "The learned potential PET-MAD, finite-difference Hessian to precondition DFT's steps, 6 runs (65 atoms): 59 to 74 s each on 4 vCPUs (AMD EPYC), summing to 6.4 min.", "Together these used 4.2 vCPU-hours."]}}